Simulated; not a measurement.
{"step": "Ti(CH3CH(CH3)O)3(NH)* → Ti(CH3CH(CH3)O)2(NH)* + CH3CH(CH3)O*", "face": "TiN(100)", "about": "Part of a network of reactions for the thermal atomic layer deposition of TiN on itself. The slab was cut from the crystal at rev-vdW-DF2's lattice (a = 4.230 Å), and is 6.4 Å thick, with its lowest 50% of atoms held and N and Ti outermost. In rev-vdW-DF2 it had the lowest surface energy of 6 endings with the film's own formula, of 6 low-index faces that aren't polar, each in its smallest cell. In rev-vdW-DF2's tests of this slab with Cl, CO and an adatom, a finer k-mesh than the energies' moved an energy of adsorption by up to 0.03 eV (1.4%), a wider cell (where the site was the same) by 0.010 eV (0.5%), and more held layers by 0.12 eV (6.2%), where the percentages are of those energies' mean size. Its low work function can bring the program's warning of density in the vacuum, but 7.5 Å more vacuum moved the energies of NH₃, NH₂ and Br by under 0.001 eV (0.1% of their binding). Vibrations are taken on a rigid slab, so by the reduced mass the stretch of a bond to one of its N, other than H's, can be a quarter or more too low.", "method": "Plane-wave PAW DFT in our DFT code. rev-vdW-DF2 made the structures and vibrations, from starts that learned potentials proposed, and r²SCAN+rVV10, optB88-vdW and RPBE are single points on those structures. optB88-vdW is close kin to rev-vdW-DF2, so their agreement shows little, and RPBE has no dispersion, so it binds large fragments too weakly. A star marks what is adsorbed. Each fragment is alone in its cell on a clean face, where a film that grows is crowded and rough. Energies are electronic, with no zero-point energy unless they say so. The slab is Ti60N60, with its lowest 60 atoms held, in a cell of 1.34 nm² by 27.5 Å, with a dipole correction. Its k-mesh is 2×2 shifted for structures and 2×2 shifted for energies, which are extrapolated from a Gaussian smearing of 0.2 eV. Each energy had a search for lower electronic states. rev-vdW-DF2's also tested for a magnet, and the other methods have spin only where it found one. Wavenumbers are with the slab held still, so by the reduced mass the stretch of a bond to one of its atoms is too low, by up to about half where that atom is much the lighter. Reactants and products are each at their lowest found, and apart, from runs that aren't among those timed here. Atoms count as bonded within 1.22 times the sum of their covalent radii plus 0.1 Å, and hollows of different stacking aren't told apart.", "search": "The learned potential PET-MAD began 18 scans and 40 guesses with the bonds half made, and refined the lowest, which it also tried at 24 other places. Another learned potential climbed from 32 copies of the lowest tops. DFT tried 4 of the lowest paths, and a lower one may exist. Moves between sites and conformers are taken to be faster than the step. One calculator jumped between all these structures, which is the likely cause of any warning on its trajectory's energy.", "known_errors": ["Against 15 barriers of small molecules on Ru, Rh, Ir and NiAl, derived from measurements (three are those of functionals that match molecular beams, one of them RPBE), the mean absolute error was 0.41 eV (46% of the mean size) in rev-vdW-DF2, 0.50 (55%) in r²SCAN+rVV10, 0.35 (39%) in optB88-vdW and 0.16 (18%) in RPBE. On average rev-vdW-DF2 put the 7 from the gas 0.56 eV (77%) too low, the 5 splittings on the surface 0.29 eV (31%) too low and the 3 recombinations 0.28 eV (22%) too high. In rev-vdW-DF2, 29 differences between them of over 0.2 eV (0.87 on average) were 58% off, and 86% had the right sign. So rev-vdW-DF2 missed our pass mark (0.2 eV and 25%, with differences under 50% off and 85% right in sign). RPBE met it. Trends between faces are barely tested. No measured case had a halogen, a precursor or a large ligand, or was on Mo or a silicide.", "In all 26 whole reactions that were checked against tabulated enthalpies (of metal halides, carbonyls and RuO₄), all four methods put the way from the gaseous precursor to the film too far uphill, by a mean 1.6 to 1.9 eV a molecule (47% to 57% of the mean size). Their spread doesn't show this error, and how it's shared among the steps is unknown.", "A random 162 steps were searched again on PET-MAD alone, about three times as hard and from another seed. In rev-vdW-DF2 its top was over 0.1 eV lower (about 14% of a typical barrier) in 24, and that much higher in 11. Only 10 of the lower ones were converged saddles that lead to the products, and those were at most 0.5 eV lower.", "As a test of the program alone, VASP made r²SCAN+rVV10 single points on the same structures for 1099 steps of smaller fragments without spin. Its barriers differed from our DFT code's by a mean 0.004 eV (0.6% of their mean size), and by at most 0.03."], "outcome": "The top is a saddle that was converged on DFT's forces, with a negative curvature along its mode. DFT relaxations from its two sides gave the structures before and after it. Those could stop at 0.05 eV/Å, so either may be a shelf and no true minimum.", "top_above_the_reactants_eV": {"rev-vdW-DF2": 1.32, "r²SCAN+rVV10": 1.42, "optB88-vdW": 1.33, "RPBE": 1.28, "range": "0.14 eV, 10% of their mean size (0.10 eV without RPBE)"}, "reaction_energy_eV": {"rev-vdW-DF2": 0.92, "r²SCAN+rVV10": 1.04, "optB88-vdW": 1.0, "RPBE": 0.25, "range": "0.79 eV, 98% of their mean size (0.12 eV without RPBE)", "signs": "agree"}, "rates": {"about": "By transition-state theory, at kT/h over the highest in free energy of the top and the two sides, with no tunnelling, diffusion or count of equivalent paths. Where two fragments meet, a constant is per site, and is to be multiplied by both coverages. The adsorbate's atoms vibrate harmonically on a rigid slab, with imaginary modes and those under 50 cm⁻¹ raised to that, which understates the entropy of what is loosely bound.", "°C": [200, 300, 400], "forward": {"rev-vdW-DF2_zero_point_change_to_the_top_eV": -0.01, "rev-vdW-DF2_prefactor_over_the_top_at_300_°C_per_s": "5.7e+12", "log10_rate_constant_per_s": {"rev-vdW-DF2": [-1.2, 1.2, 3.0], "r²SCAN+rVV10": [-2.3, 0.4, 2.2], "optB88-vdW": [-1.2, 1.2, 3.0], "RPBE": [-0.8, 1.6, 3.3], "range": [1.5, 1.2, 1.1], "range_without_RPBE": [1.1, 0.8, 0.8]}}, "backward": {"rev-vdW-DF2_zero_point_change_to_the_top_eV": 0.01, "rev-vdW-DF2_prefactor_over_the_top_at_300_°C_per_s": "1.3e+11", "log10_rate_constant_per_s": {"rev-vdW-DF2": [6.8, 7.5, 8.0], "r²SCAN+rVV10": [7.0, 7.7, 8.2], "optB88-vdW": [7.5, 8.2, 8.6], "RPBE": [0.0, 1.9, 3.3], "range": [7.5, 6.3, 5.3], "range_without_RPBE": [0.7, 0.7, 0.6]}}}, "in_rev-vdW-DF2": {"apart": {"Ti(CH3CH(CH3)O)3(NH)*": "Ti to 1 N and 4 Ti; O to 1 Ti (×3); N to 1 Ti", "Ti(CH3CH(CH3)O)2(NH)*": "Ti to 1 N and 4 Ti; O to 1 Ti (×2); N to 1 Ti", "CH3CH(CH3)O*": "O to 1 Ti"}, "along_the_path": {"before": {"eV_against_the_top_on_the_structures_mesh": -1.33, "parting_Ti1–O12_Å": 2.04, "bonded": "Ti to 1 N and 4 Ti; O to 1 Ti (×3); N to 1 Ti"}, "top": {"eV_against_the_top_on_the_structures_mesh": 0.0, "parting_Ti1–O12_Å": 3.54, "bonded": "Ti to 1 N and 4 Ti; O to 2 Ti; O to 1 Ti (×2); N to 1 Ti"}, "after": {"eV_against_the_top_on_the_structures_mesh": -0.55, "parting_Ti1–O12_Å": 5.0, "bonded": "Ti to 1 N and 4 Ti; O to 1 Ti (×3); N to 1 Ti"}}, "at_the_top": {"bonds_to_the_slab_Å": {"Ti1–N(s)": [1.93], "Ti1–Ti(s)": [2.78, 2.86, 2.96, 3.21], "O12–Ti(s)": [2.21, 2.38], "O23–Ti(s)": [2.1], "O34–Ti(s)": [2.16], "N35–Ti(s)": [2.09]}, "own_bonds_Å": {"C2–C6": 1.53, "C6–C8": 1.53, "C6–O12": 1.41, "C13–C17": 1.52, "C17–C19": 1.52, "Ti1–O23": 1.93, "C17–O23": 1.43, "C24–C28": 1.53, "C28–C30": 1.52, "Ti1–O34": 1.97, "C28–O34": 1.43, "Ti1–N35": 1.86}, "bader_charge_e": -1.2, "bader_charges_e": {"Ti1": 1.84, "C2": 0.0, "C6": 0.55, "C8": 0.01, "O12": -1.13, "C13": 0.02, "C17": 0.52, "C19": 0.01, "O23": -1.15, "C24": -0.01, "C28": 0.53, "C30": 0.02, "O34": -1.18, "N35": -1.35}, "work_function_eV": {"clean": 3.18, "with_it": 2.85}, "d_band_centre_of_the_bonded_atoms_when_clean_eV": 0.79, "largest_move_of_a_slab_atom_Å": 0.29, "wavenumbers_cm-1": "56i 47 54 62 72 74 86 88 93 115 126 141 149 170 182 204 222 226 238 244 249 261 296 298 309 312 314 328 381 389 407 417 430 433 440 452 521 549 579 585 696 812 824 826 889 892 897 903 906 907 934 946 949 1092 1100 1102 1105 1109 1112 1143 1147 1153 1276 1300 1303 1307 1316 1318 1326 1331 1332 1341 1345 1350 1413 1417 1422 1427 1428 1431 1434 1438 1439 1449 1455 1471 2700 2839 2844 2878 2892 2910 2921 2922 2934 2973 2977 2978 2988 2992 2998 3001 3002 3013 3015 3019 3025 3428", "structure_Å": "Ti1 0.00 0.00 1.97; C2 -1.34 -3.04 3.74; H3 -1.59 -2.11 4.27; H4 -1.19 -3.83 4.50; H5 -0.39 -2.89 3.20; C6 -2.46 -3.40 2.77; H7 -2.18 -4.37 2.28; C8 -3.79 -3.61 3.49; H9 -4.09 -2.69 4.01; H10 -4.58 -3.88 2.77; H11 -3.71 -4.42 4.23; O12 -2.59 -2.40 1.78; C13 1.39 3.62 3.43; H14 1.69 4.23 2.57; H15 0.31 3.75 3.59; H16 1.92 3.99 4.32; C17 1.73 2.16 3.17; H18 1.43 1.56 4.06; C19 3.22 1.94 2.95; H20 3.41 0.91 2.60; H21 3.61 2.68 2.23; H22 3.77 2.10 3.89; O23 0.94 1.68 2.07; C24 -4.12 0.31 2.96; H25 -4.00 -0.72 2.59; H26 -4.72 0.29 3.89; H27 -4.68 0.93 2.23; C28 -2.75 0.92 3.22; H29 -2.33 0.43 4.12; C30 -2.82 2.42 3.48; H31 -3.45 2.64 4.36; H32 -1.82 2.84 3.64; H33 -3.28 2.93 2.61; O34 -1.85 0.66 2.14; N35 1.35 -1.26 2.18; H36 1.82 -1.92 2.80; Ti(s) 1.71 -1.37 0.13; Ti(s) -1.33 -2.15 -0.01; Ti(s) -2.02 0.90 0.00; Ti(s) 0.99 1.66 -0.02; N(s) -0.15 -0.23 0.05; Ti(s) -4.08 -2.76 -0.05"}}, "notes": ["Whatever has over nine atoms other than H is in a wider cell than the rest. Each energy is taken against its own cell's clean slab."], "run_times": ["a search for a fragment's poses with the learned potential PET-MAD (156 atoms): 1,812 s on 16 vCPUs (Intel Xeon).", "a search for a step's saddles with the learned potential PET-MAD (156 atoms): 3,538 s on 16 vCPUs (AMD EPYC).", "rev-vdW-DF2 search for a saddle and its ends in our DFT code, with the learned potential PET-MAD choosing the steps, 2 runs (156 atoms): 1,088 to 3,563 s each on 16 vCPUs (AMD EPYC, Intel Xeon).", "rev-vdW-DF2 relaxation of a slab in our DFT code (120 atoms): 53 s on 16 vCPUs (AMD EPYC).", "rev-vdW-DF2 single point on a slab in our DFT code, with a search for lower electronic states, 3 runs (120 to 156 atoms): 42 to 756 s each on 16 vCPUs (AMD EPYC, Intel Xeon).", "r²SCAN+rVV10 single point on a slab in our DFT code, with a search for lower electronic states, 2 runs (120 to 156 atoms): 252 to 413 s each on 16 vCPUs (AMD EPYC, Intel Xeon).", "optB88-vdW single point on a slab in our DFT code, with a search for lower electronic states, 2 runs (120 to 156 atoms): 58 to 110 s each on 16 vCPUs (AMD EPYC, Intel Xeon).", "RPBE single point on a slab in our DFT code, with a search for lower electronic states, 2 runs (120 to 156 atoms): 42 to 46 s each on 16 vCPUs (AMD EPYC).", "searches for saddles and their ends with a learned potential, and not DFT (156 atoms): 34 s on one shared H100.", "rev-vdW-DF2 force constants of an adsorbate by finite differences in our DFT code, 6 runs (156 atoms): 929 to 3,386 s each on 16 vCPUs (AMD EPYC, Intel Xeon)."]}